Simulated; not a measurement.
{"formula": "Cs3K2NpF9", "space_group": "P-3m1", "property": "Mössbauer parameters", "of": {"nucleus": "237Np"}, "method": {"name": "r²SCAN", "program": "dft", "known_error": "In our tests its isomer shifts missed 6 measured ones by 6 mm/s on average, of a range of 92."}, "notes": ["The parameters are for atoms at rest. They are calculated with harder PAW data than usual. Velocities are for the γ ray of 59.54 keV. They are calculated without the U, on the structure and in the magnetic order that r²SCAN+U gave. The coupling is eQVzz, for the ground level's tabulated quadrupole moment Q of +3886 mb (Stone, IAEA, INDC(NDS)-0833, 2021).", "The isomer shift is against NpAl₂, from the density at the nucleus by a straight line that is fitted to the measured shifts of 6 sites. So few sites, of which only one is in a metal, make the known error itself unsure. The one of Np(VI) was missed by 16 mm/s when it was left out of the fit. We haven't compared this nucleus's calculated couplings with measured ones.", "Spin–orbit coupling is left out, which can move the gradients at and beside Np. In our tests it moved some heavy elements' by next to nothing, and Bi's in Bi₂Se₃ by over half.", "The gradients are those of the magnetic state, whose order, uneven filling of the orbitals or slight distortion can give a site a gradient or an asymmetry that the structure's symmetry forbids.", "The remaining notes are on the crystal's structure and ground state.", "The ground state's moments on neptunium are the spins alone, without the orbital moments that spin–orbit coupling brings. The real moments on neptunium, and their order, may be quite different, or they may vanish.", "With spin–orbit coupling a gap in r²SCAN+U is usually too narrow, so it needn't be nearer the real one than the gap without.", "r²SCAN+U can choose the wrong magnetic order, or give one to a crystal that really has none."], "caution": "The crystal's structure or ground state is in some doubt; see the notes after the results.", "values": {"sites": {"Np": {"isomer_shift_mm_per_s": -7, "quadrupole_coupling_mm_per_s": null}}}, "structure": {"cell": {"a": 6.808, "c": 8.616}, "sites": [["Cs", "1a", 0, 0, 0], ["Cs", "2d", "1/3", "2/3", 0.2434], ["K", "2d", "1/3", "2/3", 0.8172], ["Np", "1b", 0, 0, 0.5], ["F", "3e", 0.5, 0, 0], ["F", "6i", 0.1471, 0.8529, 0.6509]], "relaxed_in": "r²SCAN+U (U = 1 eV on Np)", "starting_structure": "a calculated one from the Alexandria database"}, "ground_state": {"method": "r²SCAN+U", "program": "dft", "energy_above_hull_meV_per_atom": 35, "magnetic_order": "ferromagnetic", "kind_of_order_is_decided_in_this_method": false}, "notes_on_the_results": {"notes": ["At Np the calculation gives a quadrupole coupling eQVzz of −31.92 mm/s, from Vzz = −16.3 along c and η = 0, with Vzz in 10²¹ V/m².", "No quadrupole coupling is given as a value, since the f shell may be partly filled, and this calculation can't be relied on for which of its orbitals are filled.", "No hyperfine field is given, since at Np it usually comes mostly from the 5f electrons' orbital moment, which needs spin–orbit coupling.", "The remaining notes are on the crystal's structure and ground state.", "The magnetic order is undecided, since the lowest states are too close to rank with confidence.", "The electrons with a U may settle in several states, and this is the lowest that a search found in this cell."]}, "run_times": {"this_property": ["r²SCAN single point (15 atoms, 36 k-points, spin-polarised): 26 s on 4 vCPUs (Intel Xeon).", "r²SCAN single point (15 atoms, 144 k-points, spin-polarised): 19 s on 16 vCPUs (Intel Xeon).", "r²SCAN single point with electric field gradients (15 atoms, 144 k-points, spin-polarised, 800 eV cutoff): 46 s on 16 vCPUs (Intel Xeon).", "Together these used 19 vCPU-minutes."]}}